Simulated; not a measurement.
{"formula": "ScB12C2", "space_group": "Imma", "property": "relaxed structure and formation energy", "method": {"name": "r²SCAN", "program": "dft", "known_error": "On alloys and other crystals with few anions or none in our tests, it missed measured formation enthalpies by 0.05 eV per atom and volumes by 1.5% on average. Its competing phases and elements may have used any of our builds. Put on one zero, their energies agreed within 0.13 meV per atom in nine of ten, but about one magnetic run in fifty ended in another state."}, "notes": ["A learned potential took the relaxation's first steps, and DFT finished it. No distortion of lower symmetry was looked for, except any that an order of spins or orbitals brings, so the crystal may be unstable against one.", "The hull is built from a list of measured and predicted phases of these elements, in the same method. Most of those were relaxed by a learned potential and then loosely by DFT, which in a few left the potential's cell as it was.", "In our tests the cohesive energies of 22 transition metals missed by 0.4 eV per atom on average, and a compound carries its elements' errors in proportion.", "The states at the Fermi level are averaged over about 0.1 eV.", "A label such as B1 counts that element's sites, in the structure's order.", "The formation energy is relative to hcp Sc (ferromagnetic in r²SCAN, unlike the real metal; the moments lower that metal by about 40 meV per Sc atom), α-rhombohedral B and graphite.", "Our list of phases has no other structure of this formula, so none was compared."], "caution": "Some of these results are doubtful; see the notes after them.", "structure": {"cell": {"a": 5.579, "b": 9.894, "c": 7.922}, "sites": [["Sc", "4e", 0, 0.25, 0.1494], ["B", "8h", 0, 0.0966, 0.6787], ["B", "8h", 0, 0.1672, 0.4732], ["B", "16j", 0.1632, 0.0608, 0.3396], ["B", "16j", 0.2388, 0.0858, 0.948], ["C", "8h", 0, 0.1632, 0.869]], "relaxed_in": "r²SCAN", "before_relaxation": {"source": "a guess, made by putting other elements into another crystal's structure, and relaxing or resizing it with learned potentials", "space_group": "Imma", "cell": {"a": 5.624, "b": 9.89, "c": 7.925}, "sites": [["Sc", "4e", 0, 0.25, 0.1442], ["B", "8h", 0, 0.0946, 0.6788], ["B", "8h", 0, 0.1672, 0.4767], ["B", "16j", 0.1625, 0.0634, 0.3403], ["B", "16j", 0.2406, 0.0856, 0.948], ["C", "8h", 0, 0.1613, 0.8701]]}}, "values": {"formation_energy_eV_per_atom": -0.263, "energy_above_hull_meV_per_atom": 5, "cohesive_energy_eV_per_atom": 6.5, "band_gap_eV": 0.0, "states_at_fermi_level_per_eV_per_atom": 0.07, "unenhanced_sommerfeld_coefficient_mJ_per_K2_per_mol_of_atoms": 0.16, "density_g_per_cm3": 3.02, "volume_Å3_per_atom": 7.29, "magnetic_order": "antiferromagnetic", "kind_of_order_is_decided_in_this_method": true, "net_moment_μB_per_formula_unit": 0.0, "dimensions_of_bonding": 3, "is_polar": false, "nearest_neighbours_Å": {"B–B": 1.64, "B–C": 1.64, "Sc–C": 2.38}, "neighbours": {"Sc": "2 C at 2.38 Å, 14 B at 2.57 to 2.69 Å and 2 Sc at 3.21 Å [4 more B at 3.07 Å]", "B1": "1 C at 1.64 Å and 5 B (3 at 1.77 and 2 at 1.81 Å)", "B2": "6 B at 1.64 to 1.78 Å and 1 Sc at 2.69 Å", "B3": "6 B at 1.72 to 1.82 Å and 2 Sc at 2.57 and 2.65 Å", "B4": "1 C at 1.66 Å, 5 B at 1.77 to 1.89 Å and 1 Sc at 2.64 Å", "C": "3 B (1 at 1.64 and 2 at 1.66 Å), 1 C at 1.72 Å and 1 Sc at 2.38 Å"}, "lowest_mixture_of_other_formulas": [{"formula": "B4C", "space_group": "Cm", "share_of_atoms": 0.667, "formation_energy_eV_per_atom": -0.127, "structure_is_from": "the Materials Project"}, {"formula": "ScB12", "space_group": "Fm-3m", "share_of_atoms": 0.173, "formation_energy_eV_per_atom": -0.227, "structure_is_from": "the Materials Project"}, {"formula": "ScB2", "space_group": "P6/mmm", "share_of_atoms": 0.16, "formation_energy_eV_per_atom": -0.903, "structure_is_from": "the Materials Project"}], "energy_above_that_mixture_meV_per_atom": 5}, "notes_on_the_results": {"notes": ["The relaxed crystal is itself among the listed phases, one built by analogy with a form of MgB₁₂C₂.", "DFT often gives a metal weak moments that the real one lacks, so this one's may not be real.", "Its Fermi level lies about 1.5 eV above a gap of about 0.8 eV, with 4 electrons between them for every 60 atoms."]}, "run_times": {"relaxation_and_ground_state": ["The learned potential PET-MAD, first guess at the structure, which DFT may not use (30 atoms): 18 s on 4 vCPUs (AMD EPYC).", "r²SCAN single point (30 atoms, 45 k-points, spin-polarised): 16 s on 4 vCPUs (AMD EPYC).", "r²SCAN single point, 16 runs: from 6 s (30 atoms, 160 k-points, light settings) to 47 s (60 atoms, 250 k-points, spin-polarised) on 16 vCPUs (AMD EPYC), summing to 4.9 min.", "r²SCAN relaxation, 3 runs (spin-polarised): from 21 s (30 atoms, 192 k-points, 7 steps) to 60 s (60 atoms, 250 k-points, 5 steps) on 16 vCPUs (AMD EPYC), summing to 2.0 min.", "r²SCAN single point with band energies (60 atoms, 250 k-points, bands at 116 k-points, spin-polarised): 79 s on 16 vCPUs (AMD EPYC).", "Together these used 2.2 vCPU-hours."]}}